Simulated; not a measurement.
{"formula": "Sr3P2F", "space_group": "C2/c", "property": "orbital make-up of the electronic states", "method": {"name": "r²SCAN+rVV10, with Löwdin's projections of the states", "program": "our DFT code", "known_error": "In our tests on 61 crystals, our DFT code and VASP agreed within 0.05 eV on a centre and 1 point on a share nine times in ten, but another choice of orbitals often changes a share by 10 to 60% of itself, and typically moves a centre by 0.1 eV, or by 0.3 for an early metal's d and 0.7 for a metal's p."}, "notes": ["Our DFT code projects the states on free atoms' orbitals, made orthogonal by Löwdin's method, and our own script averages over energy, so counts and shares are approximate.", "A shell's centre is the mean energy of the middle 80% of its filled states, over all its element's atoms, and its marks are the means around their 10% and 90% points. Its count includes its share of the bonds, so a formally empty shell has one too.", "What a shell has below the lowest energy that is counted, as in the 2s bands of N, O and F, is left out, so its count can be short.", "Energies are from the valence-band top, and states are counted down to −12 eV. A shell may have gaps between its marks, so its centre is a mean and needn't be a level. Weight in a distant band can pull a mark far out, and the centre too.", "The shares of the highest filled and the lowest empty state are means over any states that are degenerate with them. Those within 0.3 eV can differ, since a flatter band nearby can outweigh that state.", "The rest of the states lies in shells that aren't named, such as most elements' outer s, or in no orbital, as between the atoms. Most metals' empty p shells aren't projected on, so their neighbours' counts and shares take in part of that weight.", "The empty d shell of Sr is projected on for the shares, and not for the counts.", "The d shell of Sr is wide enough to take in part of the neighbours' states, so its weight in the filled states can be too high.", "The remaining notes are on the crystal's structure and ground state.", "The gap in r²SCAN+rVV10 is typically 20 to 30% too narrow, by our tests."], "values": {"filled_shells": {"P 3p": {"electrons_per_atom": 4.7, "centre_eV": -1.17, "lower_mark_eV": -2.8, "upper_mark_eV": -0.3}, "F 2p": {"electrons_per_atom": 5.8, "centre_eV": -6.08, "lower_mark_eV": -6.3, "upper_mark_eV": -5.7}}, "shares_within_0.3_eV_of_the_valence_band_top_percent": {"P 3p": 74, "Sr 4d": 21, "the rest": 4}, "shares_within_0.3_eV_of_the_conduction_band_bottom_percent": {"Sr 4d": 43, "P 3p": 32, "the rest": 25}, "shares_of_the_highest_filled_state_percent": {"P 3p": 79, "Sr 4d": 18, "the rest": 3}, "shares_of_the_lowest_empty_state_percent": {"Sr 4d": 49, "P 3p": 30, "the rest": 21}}, "structure": {"cell": {"a": 6.181, "b": 14.346, "c": 14.397, "beta": 100.33}, "sites": [["Sr", "4e", 0, 0.0017, 0.25], ["Sr", "4e", 0, 0.6168, 0.25], ["Sr", "8f", 0.1758, 0.3135, 0.3734], ["Sr", "8f", 0.2411, 0.0862, 0.013], ["P", "8f", 0.1418, 0.192, 0.8146], ["P", "8f", 0.2372, 0.1069, 0.4251], ["F", "8f", 0.2071, 0.4943, 0.3402]], "relaxed_in": "r²SCAN+rVV10", "starting_structure": "a calculated one from the Alexandria database"}, "ground_state": {"method": "r²SCAN+rVV10", "program": "our DFT code", "energy_above_hull_meV_per_atom": 86, "magnetic_order": "none"}, "run_times": {"this_property": ["Our DFT code, r²SCAN+rVV10 single point with density of states, 2 runs (24 atoms, 75 k-points, 400-point k-mesh for the density of states): 90 to 91 s each on 16 vCPUs (AMD EPYC).", "Of these, the runs added for the analysis of the shells (methods run: r²SCAN+rVV10) used 24 vCPU-minutes.", "Of these, the runs added for the analysis of the band edges (methods run: r²SCAN+rVV10) used 24 vCPU-minutes.", "A calculation may also rest on runs that weren't added for it."]}}